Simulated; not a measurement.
{"formula": "Sc4Zr", "space_group": "I4/m", "property": "Bader charges", "method": {"name": "r²SCAN, with Bader's analysis of the density", "program": "our DFT code", "known_error": "In our tests on over 100 crystals, our DFT code's and VASP's mean charges of an element differed by 0.01 e in the median, and by about 0.3 e at most, in perchlorates, where our DFT code's match a calculation with all the electrons."}, "notes": ["A Bader charge is not an oxidation state: in a salt it's usually smaller, and in an alloy it also counts how the atoms share the space.", "Our own script averages the atoms' charges, and gives any maximum of the density on a bond between two like atoms of a non-metal or metalloid to those atoms.", "Electrons between the atoms, as in an electride, count as an atom's unless the density has a maximum there."], "caution": "The crystal's structure or ground state is in some doubt; see the notes after the results.", "structure": {"cell": {"a": 7.298, "c": 4.593}, "sites": [["Sc", "8h", 0.2059, 0.3979, 0], ["Zr", "2a", 0, 0, 0]], "relaxed_in": "r²SCAN", "starting_structure": "a calculated one from the Alexandria database"}, "values": {"mean_charges_e": {"Sc": 0.74, "Zr": -2.93}, "mean_basin_volumes_Å3": {"Sc": 18.3, "Zr": 48.8}, "electrons_outside_the_atoms_per_formula_unit": 0.04}, "ground_state": {"method": "r²SCAN", "program": "our DFT code", "energy_above_hull_meV_per_atom": 75, "magnetic_order": "ferrimagnetic", "kind_of_order_is_decided_in_this_method": false}, "notes_on_the_results": {"notes": ["The density has maxima away from the nuclei, whose 0.04 electrons per formula unit belong to no atom.", "The remaining notes are on the crystal's structure and ground state.", "The magnetic order is undecided, since the lowest states are too close to rank with confidence. DFT often gives a metal weak moments that the real one lacks, so this one's may not be real."]}, "run_times": {"this_property": ["Our DFT code, r²SCAN single point with Bader charges, 2 runs (5 atoms, 768 k-points, spin-polarised): 67 to 85 s each on 4 vCPUs (AMD EPYC)."]}}